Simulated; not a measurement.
{"formula": "Y7Pd2Se2", "space_group": "Imm2", "property": "relaxed structure and formation energy", "method": {"name": "r²SCAN", "program": "dft", "known_error": "On alloys and other crystals with few anions or none in our tests, it missed measured formation enthalpies by 0.05 eV per atom and volumes by 1.5% on average. Its competing phases and elements may have used any of our builds. Put on one zero, their energies agreed within 0.13 meV per atom in nine of ten, but about one magnetic run in fifty ended in another state."}, "notes": ["A learned potential took the relaxation's first steps, and DFT finished it. No distortion of lower symmetry was looked for, except any that an order of spins or orbitals brings, so the crystal may be unstable against one.", "The hull is built from a list of measured and predicted phases of these elements, in the same method. Most of those were relaxed by a learned potential and then loosely by DFT, which in a few left the potential's cell as it was.", "In our tests the cohesive energies of 22 transition metals missed by 0.4 eV per atom on average, and a compound carries its elements' errors in proportion.", "The states at the Fermi level are averaged over about 0.1 eV.", "A label such as Y1 counts that element's sites, in the structure's order.", "The formation energy is relative to hcp Y (ferromagnetic in r²SCAN, unlike the real metal; the moments lower that metal by about 40 meV per Y atom), fcc Pd (ferromagnetic in r²SCAN, unlike the real metal; the moments lower that metal by about 10 meV per Pd atom) and trigonal Se.", "Our list of phases has no other structure of this formula, so none was compared."], "caution": "Some of these results are doubtful; see the notes after them.", "structure": {"cell": {"a": 3.881, "b": 15.317, "c": 9.543}, "sites": [["Y", "2a", 0, 0, 0], ["Y", "4d", 0, 0.1195, 0.4048], ["Y", "4d", 0, 0.3151, 0.6105], ["Y", "4d", 0, 0.3651, 0.2513], ["Pd", "4d", 0, 0.2406, 0.9129], ["Se", "2a", 0, 0, 0.6523], ["Se", "2b", 0, 0.5, 0.7506]], "relaxed_in": "r²SCAN", "before_relaxation": {"source": "a calculated one, made by putting other elements into a structure from the Materials Project or the Crystallography Open Database and relaxing it with the learned potential PET-OMat", "space_group": "Imm2", "cell": {"a": 3.889, "b": 15.289, "c": 9.498}, "sites": [["Y", "2a", 0, 0, 0], ["Y", "4d", 0, 0.1196, 0.4037], ["Y", "4d", 0, 0.3166, 0.6109], ["Y", "4d", 0, 0.3676, 0.2471], ["Pd", "4d", 0, 0.2385, 0.9104], ["Se", "2a", 0, 0, 0.6509], ["Se", "2b", 0, 0.5, 0.7492]]}}, "values": {"formation_energy_eV_per_atom": -1.066, "energy_above_hull_meV_per_atom": 22, "cohesive_energy_eV_per_atom": 4.89, "band_gap_eV": 0.0, "states_at_fermi_level_per_eV_per_atom": 0.64, "unenhanced_sommerfeld_coefficient_mJ_per_K2_per_mol_of_atoms": 1.5, "density_g_per_cm3": 5.81, "volume_Å3_per_atom": 25.79, "magnetic_order": "ferromagnetic", "kind_of_order_is_decided_in_this_method": false, "net_moment_μB_per_formula_unit": 1.66, "dimensions_of_bonding": 3, "is_polar": true, "nearest_neighbours_Å": {"Y–Pd": 2.84, "Y–Se": 2.99}, "neighbours": {"Y1": "3 Se (2 at 3.08 and 1 at 3.32 Å), 10 Y (4 at 3.59, 4 at 3.70 and 2 at 3.88 Å) and 2 Pd at 3.78 Å", "Y2": "2 Pd at 2.89 Å, 3 Se (1 at 2.99 and 2 at 3.05 Å) and 8 Y at 3.56 to 3.88 Å", "Y3": "3 Pd (2 at 2.84 and 1 at 3.10 Å), 1 Se at 3.13 Å and 8 Y at 3.51 to 3.63 Å", "Y4": "3 Pd (2 at 2.96 and 1 at 3.75 Å), 2 Se at 2.99 Å and 9 Y at 3.51 to 3.88 Å", "Pd": "9 Y (7 at 2.84 to 3.10 and 2 at 3.75 to 3.78 Å)", "Se1": "7 Y (6 at 2.99 and 1 at 3.32 Å)", "Se2": "8 Y (4 at 3.05, 2 at 3.08 and 2 at 3.13 Å)"}, "shortest_distances_of_other_pairs_Å": {"Pd–Pd": 3.88}, "lowest_mixture_of_other_formulas": [{"formula": "Y3Pd", "space_group": "Pnma", "share_of_atoms": 0.545, "formation_energy_eV_per_atom": -0.481, "structure_is_from": "the Materials Project"}, {"formula": "Y6PdSe5", "space_group": "C2/m", "share_of_atoms": 0.436, "formation_energy_eV_per_atom": -1.854, "structure_is_from": "Alexandria"}, {"formula": "YPd", "space_group": "Cmcm", "share_of_atoms": 0.018, "formation_energy_eV_per_atom": -0.921, "structure_is_from": "the Materials Project"}], "energy_above_that_mixture_meV_per_atom": 22}, "notes_on_the_results": {"notes": ["Through its 1 to 3 Se, each Y shares a face with 0 to 1 Y, edges with 0 to 2 Y, and corners with 7 to 16 Y (Y–Se–Y 70 to 143°). That count leaves out Pd.", "The relaxed crystal is itself among the listed phases, one from OQMD.", "The magnetic order is undecided, since the lowest states are too close to rank with confidence. DFT often gives a metal weak moments that the real one lacks, so this one's may not be real."]}, "run_times": {"relaxation_and_ground_state": ["The learned potential PET-MAD, first guess at the structure, which DFT may not use (11 atoms): 10 s on 4 vCPUs (AMD EPYC).", "r²SCAN single point, 8 runs (11 atoms): from 17 s (135 k-points, light settings) to 93 s (135 k-points, spin-polarised, light settings) on 4 vCPUs (AMD EPYC), summing to 8.4 min.", "r²SCAN single point, 5 runs (spin-polarised): from 30 s (11 atoms, 135 k-points, light settings) to 2.8 min (22 atoms, 80 k-points, light settings) on 16 vCPUs (AMD EPYC), summing to 5.8 min.", "r²SCAN relaxation, 3 runs (11 atoms, 144 k-points, 6 steps): from 24 s to 71 s (spin-polarised) on 16 vCPUs (AMD EPYC), summing to 2.5 min.", "r²SCAN single point with band energies (11 atoms, 320 k-points, bands at 160 k-points, spin-polarised): 1.9 min on 16 vCPUs (AMD EPYC).", "Together these used 3.3 vCPU-hours."]}}